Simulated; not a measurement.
{"formula": "SnS2", "space_group": "P6_3/mmc", "property": "band gap under pressure", "method": {"name": "r²SCAN+rVV10, from cells of slightly less and more volume with the shape and atoms relaxed, at 0 K", "program": "dft", "known_error": "In our tests of r²SCAN on nine mostly stiff crystals without moments, the gap's dE/d ln V was on average 1.0 eV from the measured one and its dE/dP 7 meV per GPa, though a soft crystal's error per GPa can be many times that."}, "notes": ["Its molecules, chains or layers are only weakly bound to one another, so the modulus, and any slope per GPa, is rough.", "The slopes leave out spin–orbit coupling, which can change them.", "The remaining notes are on the crystal's structure and ground state.", "The gap in r²SCAN+rVV10 is typically 20 to 30% too narrow, by our tests."], "caution": "Some of these results are doubtful; see the notes after them.", "structure": {"cell": {"a": 3.652, "c": 13.408}, "sites": [["Sn", "2a", 0, 0, 0], ["S", "4f", "1/3", "2/3", 0.1095]], "relaxed_in": "r²SCAN+rVV10", "starting_structure": "a calculated one from the Open Quantum Materials Database"}, "values": {"gap_slope_with_pressure_meV_per_GPa": null, "gap_slope_with_log_volume_eV": null, "least_direct_gap_slope_with_log_volume_eV": null, "hydrostatic_bulk_modulus_GPa": 18.4}, "measured": ["Measured on SnS2 (P-3m1): bulk modulus 27.9 GPa.", "Measured on SnS2 (berndtite, P-3m1): bulk modulus 29 GPa (single crystal, linear P-V fit to 5 GPa, static compression)."], "ground_state": {"method": "r²SCAN+rVV10", "program": "dft", "energy_above_hull_meV_per_atom": 26, "band_gap_eV": 1.7, "band_gap_with_spin_orbit_eV": 1.7, "magnetic_order": "none"}, "notes_on_the_results": {"notes": ["With 2% less and more volume (steps of 0.02 in ln V), and the shape and atoms relaxed, the pressure changes by +0.42 and −0.31 GPa, which is a bulk modulus of 18.4 GPa. Each 1% of volume changes a by 0.10% and c by 0.80%.", "The r²SCAN+rVV10 gap changes by −72 meV when squeezed and by +55 meV when stretched. Those make no single slope. The squeezed side alone gives a dE/d ln V of 3.61 eV and the stretched side 2.74, and neither counts as a result.", "The least direct gap changes by −72 meV when squeezed and by +61 meV when stretched. Those make no single slope. The squeezed side alone gives a dE/d ln V of 3.61 eV and the stretched side 3.07, and neither counts as a result.", "In this method a strain lowers the structure's energy, so it is mechanically unstable, and these results are for it with its symmetry kept.", "The remaining notes are on the crystal's structure and ground state.", "The crystal's relaxation moved far from the starting structure.", "The crystal lies 26 meV per atom above another structure of this formula, a measured one (COD 7038079) in space group P-3m1."]}, "run_times": {"this_property": ["r²SCAN+rVV10 relaxation in a fixed cell, 5 runs (6 atoms, 300 k-points): from 8 s (1 step) to 13 s (3 steps) on 4 vCPUs (AMD EPYC), summing to 50 s.", "r²SCAN+rVV10 single point with band energies, 3 runs (6 atoms, 98 k-points, bands at 40 k-points): 8 s each on 4 vCPUs (AMD EPYC), summing to 24 s.", "Together these used 4.9 vCPU-minutes."]}}